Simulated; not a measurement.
{"formula": "Sc3IrCu2Al3", "space_group": "P-62m", "property": "Mössbauer parameters", "of": {"nucleus": "193Ir"}, "method": {"name": "r²SCAN", "program": "dft", "known_error": "These runs use's own PAW data, which differ from the ground state's."}, "notes": ["Spin–orbit coupling is left out, which can move the gradients at and beside Ir. In our tests it moved some heavy elements' by next to nothing, and Bi's in Bi₂Se₃ by over half."], "values": {"sites": {"Ir": {"isomer_shift_mm_per_s": 1.38, "quadrupole_splitting_mm_per_s": -2.74, "Vzz_1e21_V_per_m2": -17.8, "asymmetry": 0, "Vzz_axis": "along c"}}}, "structure": {"cell": {"a": 6.567, "c": 4.091}, "sites": [["Sc", "3f", 0.4161, 0, 0], ["Ir", "1a", 0, 0, 0], ["Cu", "2d", "1/3", "2/3", 0.5], ["Al", "3g", 0.7579, 0, 0.5]], "relaxed_in": "r²SCAN", "starting_structure": "a calculated one from the Open Quantum Materials Database"}, "ground_state": {"method": "r²SCAN", "program": "dft", "energy_above_hull_meV_per_atom": 56, "magnetic_order": "none"}, "notes_on_the_results": {"notes": ["The parameters are for atoms at rest. Velocities are for the γ ray of 73 keV. The splitting has the sign of eQVzz, for the ground level's tabulated quadrupole moment Q of +751 mb (Stone, IAEA, INDC(NDS)-0833, 2021).", "By Löwdin's projections in the DFT code, Ir's d orbitals hold 8.16 electrons, and dxy + dx²−y² − (dxz + dyz)/2 − dz² is +0.05, with z along the axis of Vzz. These counts move charge from anions to cations, so they compare only between sites with like neighbours, and to about 0.03 electron. A positive imbalance makes Vzz more positive, but uneven p orbitals, which aren't counted, often outweigh it.", "The isomer shift is against Ir metal, from the density at the nucleus by a straight line that is fitted to the measured shifts of 7 sites. So few sites make the known error itself unsure, and five of them are complex ions, which we calculated in salts of our own choice."]}, "run_times": {"this_property": ["r²SCAN single point with electric field gradients (9 atoms, 3,380 k-points): 65 s on 4 vCPUs (Intel Xeon).", "r²SCAN single point with electric field gradients on a coarser k-mesh as a check (9 atoms, 1,600 k-points): 58 s on 4 vCPUs (Intel Xeon).", "r²SCAN single point (9 atoms, 768 k-points): 26 s on 4 vCPUs (AMD EPYC).", "Together these used 9.9 vCPU-minutes."]}}